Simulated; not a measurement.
{"formula": "Cu2MnIn", "space_group": "Fm-3m", "property": "a structure, formation energy and energy above competing phases from up to four learned potentials", "method": {"name": "a look by learned potentials, starting from the crystal as relaxed in r²SCAN", "program": "UPET 0.3.1; MACE 0.3.16; ASE 3.30", "run_in": "the learned potential PET-OMATPES", "as_run": ["Learned potentials relaxed the crystal again, with its symmetry kept, so the structure and all values here come from their relaxations and not from DFT's. They give no moments and no gap. This is PET-OMATPES's structure."], "in_general": "Up to four learned potentials, and not DFT, relax the crystal, its elements and its likeliest competing phases: PET-MAD 1.6 and PET-OMATPES, which learned r²SCAN, and PET-OMat and MACE-MPA-0, which learned PBE. The first that suits it gives the values. None has dispersion or tells magnetic orders apart. For nine in ten dense, nonmagnetic crystals, volume was within 1% of r²SCAN's, and energy above competing phases within 25 meV per atom. ASE relaxes each structure, and our own scripts compare their energies. A gas is taken as a solid, with a fixed correction to r²SCAN's gas in the potentials that learned that functional.", "caveats": ["In our tests against r²SCAN, PET-OMATPES's formation energies were typically 0.05 eV too low for each Mn (with a scatter of 0.07)."]}, "notes": ["potential | learned from | space group | volume (Å³ per atom) | formation energy (eV per atom) | height above the lowest mixture (meV per atom)", "In our tests against r²SCAN, PET-OMATPES's formation energies were typically 0.05 eV too low for each Mn (with a scatter of 0.07).", "Fixed settings of the potentials' relaxations of a crystal and its competing phases, unless a run says otherwise: BFGS moves the atoms and the cell together, in steps of up to 0.15 Å, until the forces are under 0.003 eV/Å or ten energies in a row lie within 0.04 meV per atom. It stops after 300 steps, or fewer in a cell of over 20 atoms, and has then settled only if its energy moved by under 2 meV per atom in the last fifth of those steps."], "caution": "Some of these results are doubtful; see the notes after them.", "structure": {"cell": {"a": 6.171}, "sites": [["Cu", "8c", 0.25, 0.25, 0.25], ["Mn", "4a", 0, 0, 0], ["In", "4b", 0.5, 0.5, 0.5]], "relaxed_in": "r²SCAN", "starting_structure": "a measured one from the Crystallography Open Database"}, "values": {"volume_in_a_learned_potential_at_its_own_relaxed_structure_in_Å³_per_atom": 14.72, "formation_energy_in_a_learned_potential_at_its_own_relaxed_structures_in_eV_per_atom": -0.093, "energy_above_competing_phases_in_a_learned_potential_at_its_own_relaxed_structures_in_meV_per_atom": -14}, "notes_on_the_results": {"notes": ["Learned potentials relaxed the crystal again, with its symmetry kept, so the structure and all values here come from their relaxations and not from DFT's. They give no moments and no gap. This is PET-OMATPES's structure.", "Relaxed Cu₂MnIn: space group Fm-3m, 4 atoms in the primitive cell, 14.72 Å³ per atom, 8.37 g/cm³", "{\"group\": \"Fm-3m\", \"cell\": {\"a\": 6.175}, \"sites\": [[\"Cu\", \"8c\", 0.25, 0.25, 0.25], [\"Mn\", \"4a\", 0, 0, 0], [\"In\", \"4b\", 0.5, 0.5, 0.5]]}", "Neighbours: Cu has 4 Mn at 2.67 Å, 4 In at 2.67 Å and 6 Cu at 3.09 Å. Mn has 8 Cu at 2.67 Å and 6 In at 3.09 Å. In has 8 Cu at 2.67 Å and 6 Mn at 3.09 Å.", "PET-OMATPES | r²SCAN | Fm-3m | 14.72 | −0.093 | −14", "PET-OMat | PBE | Fm-3m | 14.77 | 0.081 | 103", "MACE-MPA-0 | PBE | Fm-3m | 15.14 | 0.074 | 84", "Each potential's energies are on its own scale. It relaxed the elements too, and the listed phases that were likeliest to compete: 16 compounds of other formulas. In PET-OMATPES the energy above these competing phases is −14 meV per atom, which is the height above the mixture.", "PET-MAD is left out, since it learned from calculations without spin. Given the above, the following numbers count as no result, and can be far off. PET-MAD gave a volume of 13.47 Å³ per atom, a formation energy of 0.439 eV per atom and a height of 475 meV per atom above the lowest mixture.", "In PET-OMATPES, the lowest mixture is 56% MnCu₂ (structure by analogy, space group I4/mmm), 38% CuIn₂ (structure by analogy, space group Fm-3m) and 6% elemental Mn (space group I-43m), by atoms. In PET-OMat and MACE-MPA-0, it is 75% Cu₂In (from Alexandria, space group Fd-3m) and 25% elemental Mn (space group I-43m), by atoms. In PET-MAD, it is 50% CuIn (from Alexandria, space group P6/mmm), 25% elemental Cu (space group Fm-3m) and 25% elemental Mn (space group I-43m), by atoms.", "Relaxing the crystal took 2 steps in PET-OMATPES (from PET-OMat's result), 2 steps in PET-OMat and 3 steps in MACE-MPA-0."]}, "run_times": {"this_calculation": ["The learned potentials MACE-MPA-0, PET-MAD, PET-OMat and PET-OMATPES, relaxation in each, 22 runs: from 11 s (3 atoms) to 41 s (40 atoms) on 4 vCPUs, summing to 7.6 min."]}}